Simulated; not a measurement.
{"formula": "Sr2Mn(OH)6", "space_group": "P2_1/c", "property": "magnetic ordering temperature, exchange couplings and magnons", "method": {"name": "r²SCAN+U (U = 1.7 eV on Mn) fit to collinear orders' energies, with a classical Monte Carlo", "program": "The DFT code and UppASD 6.0.2", "known_error": "On oxides and fluorides with a U it was mostly too low, and came within a quarter of the measured ordering temperature for 7 of 9 in our first test but only 1 of 11 in a second, where it gave 0.1 to 2 times the measured one, and it was far too high for a ferromagnetic iodide."}, "notes": ["These values belong to the calculated collinear order, which may well not be the real one, and another order would have others.", "The couplings are from the energies of collinear orders, with the relaxed crystal held. 17 runs were made, in cells of up to 60 atoms. The k-meshes have 16 to 36 points.", "The model leaves out anisotropy, which can hold a collinear order against a small gain.", "The Curie–Weiss temperature is much rougher than an ordering temperature, and can have the wrong sign where couplings compete.", "A coupling's neighbours are the number of such pairs that an atom of its first site has, on average.", "With the same couplings, quantum spins S would have mean-field and Curie–Weiss temperatures (S + 1)/S times as large as these classical ones.", "With a U the couplings and magnons may still be too strong. Classical spins order too low, which can hide that in the temperature.", "The remaining notes are on the crystal's structure and ground state.", "In our tests on oxides of divalent Mn or Ni, the gap in r²SCAN with a U was mostly too narrow, by up to 1.8 eV.", "r²SCAN+U can choose the wrong magnetic order, or give one to a crystal that really has none."], "caution": "Some of these results are doubtful; see the notes after them.", "structure": {"cell": {"a": 5.802, "b": 6.238, "c": 9.996, "beta": 125}, "sites": [["Sr", "4e", 0.2799, 0.0744, 0.747], ["Mn", "2a", 0, 0, 0], ["O", "4e", 0.1428, 0.0354, 0.2546], ["O", "4e", 0.229, 0.711, 0.0532], ["O", "4e", 0.3812, 0.2081, 0.0577], ["H", "4e", 0.2947, 0.5673, 0.8146], ["H", "4e", 0.309, 0.6996, 0.9914], ["H", "4e", 0.287, 0.1856, 0.4713]], "relaxed_in": "r²SCAN+U (U = 1.7 eV on Mn)", "starting_structure": "a measured one from the Crystallography Open Database"}, "values": {"neel_temperature_K": null, "mean_field_temperature_K": null, "curie_weiss_temperature_K": -5.8, "model_keeps_the_order": false, "magnon_bandwidth_meV": null, "mean_spins_with_what_they_induce_μB": {"Mn": 5.0}, "chief_couplings": [{"pair": "Mn–Mn", "distance_Å": 5.8, "neighbours": 2, "spins": "parallel", "J_meV": -0.04}, {"pair": "Mn–Mn", "distance_Å": 5.89, "neighbours": 4, "spins": "opposed", "J_meV": -0.19}, {"pair": "Mn–Mn", "distance_Å": 5.92, "neighbours": 4, "spins": "opposed", "J_meV": -0.08}, {"pair": "Mn–Mn", "distance_Å": 6.24, "neighbours": 2, "spins": "parallel", "J_meV": -0.16}, {"pair": "Mn–Mn", "distance_Å": 8.19, "neighbours": 2, "spins": "parallel", "J_meV": 0.0}, {"pair": "Mn–Mn", "distance_Å": 8.52, "neighbours": 2, "spins": "parallel", "J_meV": 0.0}]}, "ground_state": {"method": "r²SCAN+U", "program": "dft", "energy_above_hull_meV_per_atom": 0, "magnetic_order": "antiferromagnetic"}, "notes_on_the_results": {"notes": ["They are fitted to E = −Σ J e·e over pairs of unit vectors, so a positive J favours parallel spins. There are 6 couplings, out to 8.5 Å, which take in those of longer bonds. The fit misses the energies by 0.00 meV per spin, where those energies span 1.1 meV per spin.", "All of one atom's couplings add up to: Mn +0.68 meV. In such a sum each counts as positive where it favours this order. In the model, parallel spins lie 1.1 meV per spin above this order, with the structure held.", "Cooled in UppASD, the model ends in a spiral or canted state, 0.01 meV per spin below this order. That gain is 1.7% of the cooled state's energy. In that state the Mn–Mn pairs at 5.89 Å that are opposed in this order have a mean cosine of −0.87, and the Mn–Mn pairs at 6.24 Å that are parallel in this order have a mean cosine of +0.50.", "In a classical Monte Carlo (UppASD) the cooled state orders at 1.4 K, against 2.7 K in mean field. Since that state isn't the collinear order that was calculated, neither of its temperatures is given as a value."]}, "run_times": {"this_property": ["r²SCAN+U single point, 17 runs (spin-polarised): from 10 s (60 atoms, 18 k-points) to 22 s (60 atoms, 16 k-points) on 16 vCPUs (AMD EPYC), summing to 4.4 min.", "UppASD, classical Heisenberg Monte Carlo temperature scan with the model's ground state (2 spins and 16 couplings per cell, supercells of some thousands of spins): 34 s on 16 vCPUs (AMD EPYC).", "Together these used 80 vCPU-minutes."]}}